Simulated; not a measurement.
{"what": "The passage of one Al atom through monolayer h-BN with a single B vacancy whose 3 rim atoms are replaced by O.", "series": ["Metals through monolayer h-BN with a single B vacancy whose 3 rim atoms are replaced by O (the metal changes)", "Al through openings in monolayer h-BN (the opening changes)"], "method": "Plane-wave PAW DFT in our DFT code, with a smooth cutoff about 540 eV, Gaussian smearing of 0.01 eV, a dipole correction and a search for lower electronic states at each minimum and top. Structures, and every value that names no other method, are from r²SCAN+rVV10 on Γ alone, at its own lattice constant. The values of HSE06+rVV10, rev-vdW-DF2, RPBE are single points at those structures, and not their own minima or saddles. HSE06's rVV10 has our DFT code's own fitted damping. RPBE has no dispersion. The periodic cell is neutral, with one guest, and the sheet free-standing, with no substrate, metal film or field. Energies are static, with no zero-point or thermal terms, and with collinear spin and no spin–orbit coupling.", "search": "The learned potential PET-MAD-S 1.6 proposed the structures: it dropped the atom on up to ten spots of each face (or of one, where they're alike) and put it at 16 random places in the sheet, all within 2.3 Å of the defect's middle, and relaxed 5 ways through, of which 2 had their minima relaxed in DFT. The minima and tops given here were then relaxed in r²SCAN+rVV10, with every atom free and the cell fixed, the tops by a climbing elastic band. The atom was also dropped into the widest channel in r²SCAN+rVV10 itself. The path is the lowest over all those hops, which may be joined through copies by symmetry. Hops that looked far lower than the highest weren't climbed. No path was tried on which the atom stays behind in place of one of the sheet's, so a lower route may exist.", "lab_check": "The barriers are unchecked, as we found no measured one for a metal's passage through a known opening. Against related measurements, mostly on supported sheets or bulk crystals, r²SCAN+rVV10 missed two of our marks. Taking a top under the free atom's energy plus 0.3 eV as passable, it gave 4 of 5 reported outcomes (3 of them inferred with DFT's help), but not the only one that was blocked, Au at bilayer silica. For K on graphene it gave a binding 46% (0.46 eV) stronger, and a height just over 7% lower, than those on graphite, against marks of 25% and 7%. It met our marks on 6 bond lengths in graphene's holes (1.2% off on average; 4 are EXAFS fits of N-doped carbon powders) and on adatoms' sites and magnetism (5 of 6 right, but not Co's site).", "known_errors": "The search can miss a lower path or minimum. A second one, with other random starts and twice the effort, moved 5 of 58 random cases' barriers by over 0.1 eV: one down by 0.4 eV (53%), and four up by 8 to 14%. Another learned potential led DFT to a barrier over 0.1 eV lower in 2 of 27 (by 4 to 5%), and to such a deeper minimum in 1 of 28 (by 7% of its binding). Cells about twice as large moved 10 barriers by 0.05 eV on average (1.5% of their mean, but 45% of the smallest), and their binding energies by up to 7%, though the cases that depend most on the k-mesh weren't among them. In 4 cases VASP, on the same structures, differed by up to 0.02 eV in the barrier (at most 8%) and up to 0.13 eV in the binding energy (29% of that one).", "definitions": "A minimum counts if the guest has pulled none of the sheet's atoms from its place and lies within 3.1 Å of the defect's axis, or else only where no other was found. A landing is the lowest such one that an atom dropped from that side relaxed into, which can lie within the sheet, or at which the proposed paths stopped at over 0.5 Å from the middle on that side, if the way from there has the same top. A barrier is the path's top over that landing, so it leaves out the energy to get away again afterwards. The binding energy is the free atom's and the empty sheet's, less that of the deepest minimum that counts, which needn't lie on the path. A height is over the sheet's middle plane, as that lies about the atom. The solid metal is fcc Al.", "empty_sheet": {"cell": "O3B35N33", "unstrained_lattice_constant_A": 2.499, "faces_are_alike": true, "widest_straight_channel_radius_to_the_nuclei_A": 1.54, "buckling_A": 0.01, "cell_moment_muB": {"r²SCAN+rVV10": 0.0, "HSE06+rVV10": 0.0, "rev-vdW-DF2": 0.0, "RPBE": 0.0}, "highest_filled_and_lowest_empty_level_from_the_upper_vacuum_eV": {"r²SCAN+rVV10": [-6.14, -0.83], "HSE06+rVV10": [-6.69, -1.02]}, "about": "This is the lowest form that was found from starts near the plain cut. One whose atoms have hopped to other sites could be lower.", "largest_move_as_the_opening_relaxed_A": 0.1}, "free_atom_moment_muB": {"r²SCAN+rVV10": 1.0, "HSE06+rVV10": 1.0, "rev-vdW-DF2": 1.0, "RPBE": 1.0}, "energies": {"barrier_from_above_eV": {"r²SCAN+rVV10": 1.32, "HSE06+rVV10": 1.46, "rev-vdW-DF2": 1.42, "RPBE": 1.34}, "binding_energy_eV": {"r²SCAN+rVV10": 0.51, "HSE06+rVV10": 0.44, "rev-vdW-DF2": 0.48, "RPBE": 0.0}, "top_over_the_free_atom_eV": {"r²SCAN+rVV10": 0.8, "HSE06+rVV10": 1.02, "rev-vdW-DF2": 0.94, "RPBE": 1.34}, "deepest_minimum_over_the_solid_metal_eV": {"r²SCAN+rVV10": 3.22}, "top_over_the_solid_metal_eV": {"r²SCAN+rVV10": 4.54}, "deepest_minimum_over_an_adatom_on_the_perfect_sheet_eV": {"r²SCAN+rVV10": -0.22, "HSE06+rVV10": -0.12, "rev-vdW-DF2": -0.16, "RPBE": -0.04}, "top_over_an_adatom_on_the_perfect_sheet_eV": {"r²SCAN+rVV10": 1.1, "HSE06+rVV10": 1.34, "rev-vdW-DF2": 1.26, "RPBE": 1.3}}, "agreement": {"barrier_from_above": "The 4 functionals span 0.14 eV (11% of r²SCAN+rVV10's value), and agree on the sign.", "binding_energy": "The 4 functionals span 0.51 eV (100% of r²SCAN+rVV10's value), and agree on the sign.", "top_over_the_free_atom": "The 4 functionals span 0.54 eV (68% of r²SCAN+rVV10's value), and agree on the sign."}, "rates": {"about": "log₁₀ of the passages a second of an atom at the upper landing, by Arrhenius's law with an assumed, and not calculated, attempt frequency of 10¹³ per second. It leaves out getting away on the far side, and the atom's leaving by easier ways.", "at_100_C": {"r²SCAN+rVV10": -4.8, "HSE06+rVV10": -6.7, "rev-vdW-DF2": -6.2, "RPBE": -5.1, "spread_in_decades": 1.9}, "at_400_C": {"r²SCAN+rVV10": 3.1, "HSE06+rVV10": 2.1, "rev-vdW-DF2": 2.4, "RPBE": 3.0, "spread_in_decades": 1.0}}, "landing_from_above": {"height_A": 1.75, "nearest_neighbours_A": {"O": [2.04, 2.28], "B": [2.45]}, "guest_hirshfeld_moment_muB": 0.36, "guest_bader_charge_e": 0.68, "largest_move_of_a_sheet_atom_A": 0.42, "cell_moment_muB": {"r²SCAN+rVV10": 1.0, "HSE06+rVV10": 1.0, "rev-vdW-DF2": 1.0, "RPBE": 1.0}, "highest_filled_and_lowest_empty_level_from_the_upper_vacuum_eV": {"r²SCAN+rVV10": [-3.13, -1.69], "HSE06+rVV10": [-3.35, -1.61]}}, "top_of_the_path": {"height_A": -0.18, "nearest_neighbours_A": {"O": [1.79, 1.93, 1.94], "B": [1.99, 2.24]}, "guest_hirshfeld_moment_muB": 0.34, "guest_bader_charge_e": 2.09, "sheet_bonds_opened": ["B–O from 1.37 to 2.76 Å"], "largest_move_of_a_sheet_atom_A": 1.81, "cell_moment_muB": {"r²SCAN+rVV10": 1.0, "HSE06+rVV10": 1.0, "rev-vdW-DF2": 1.0, "RPBE": 1.0}, "highest_filled_and_lowest_empty_level_from_the_upper_vacuum_eV": {"r²SCAN+rVV10": [-2.12, -1.37], "HSE06+rVV10": [-2.31, -1.33]}, "energy_of_bending_the_sheet_alone_eV": 6.57}, "path": {"about": "From above to below, in r²SCAN+rVV10. Energies count from the landing from above, and the images' include the smearing's entropy.", "steps": [{"minimum_eV": 0.0, "height_A": 1.75, "nearest_neighbours_A": {"O": [2.04, 2.28], "B": [2.45]}}, {"hop": "climbed", "top_eV": 1.32, "images_height_A": [1.75, 2.13, 2.22, 1.94, 1.01, -0.18, -0.99, -1.54, -1.74], "images_eV": [0.0, 0.05, 0.23, 0.89, 0.54, 1.32, 0.92, 0.18, 0.0], "images_cell_moment_muB": [1.0, 1.0, 1.0, 1.0, 1.0, 1.0, 1.0, 1.0, 1.0], "its_dips_relaxed": [{"minimum_eV": 0.53, "height_A": 1.0, "nearest_neighbours_A": {"O": [1.76], "B": [2.16]}}]}, {"minimum_eV": 0.0, "height_A": -1.75, "nearest_neighbours_A": {"O": [2.04, 2.28], "B": [2.45]}}], "crosses_this_far_from_the_axis_A": 0.6}, "structures": {"about": "Cartesian positions in Å, from r²SCAN+rVV10, of the guest and of 24 of the sheet's atoms about its way.", "cell": [[14.996, 0.0, 0.0], [-7.498, 12.987, 0.0], [0.0, 0.0, 14.0]], "empty": ["O 1.34 -0.77 0.00", "B -1.22 2.17 0.00", "O 0.00 1.54 0.00", "N -1.25 3.62 0.00", "B 1.27 -2.14 0.00", "N 2.51 -2.89 0.00", "B 2.49 -0.03 0.00", "N 3.76 -0.73 0.00", "B 1.22 2.17 0.00", "N 2.46 1.42 0.00", "B 0.00 4.34 0.00", "N 1.25 3.62 0.00", "B 3.76 -2.17 0.00", "B 3.72 2.15 0.00", "N -3.76 -0.73 0.00", "B -3.76 -2.17 0.00", "N -2.51 -2.89 0.00", "B -2.49 -0.03 0.00", "O -1.34 -0.77 0.00", "B -3.72 2.15 0.00", "N -2.46 1.42 0.00", "B 0.00 -4.30 0.00", "B -1.27 -2.14 0.00", "N 0.00 -2.84 0.00"], "landing_from_above": ["Al -0.51 -0.09 1.86", "O 1.33 -0.77 -0.09", "B -1.26 2.20 0.11", "O -0.03 1.55 0.35", "N -1.25 3.63 -0.04", "B 1.28 -2.16 -0.11", "N 2.51 -2.89 -0.12", "B 2.50 -0.04 0.01", "N 3.75 -0.73 -0.01", "B 1.22 2.18 0.17", "N 2.45 1.41 0.10", "B 0.00 4.34 -0.01", "N 1.24 3.61 0.05", "B 3.76 -2.17 -0.06", "B 3.72 2.15 0.06", "N -3.75 -0.73 0.26", "B -3.75 -2.16 0.13", "N -2.50 -2.89 0.02", "B -2.49 0.00 0.41", "O -1.29 -0.79 0.11", "B -3.73 2.16 0.03", "N -2.46 1.45 0.09", "B 0.00 -4.31 -0.12", "B -1.26 -2.17 -0.02", "N 0.01 -2.85 -0.12"], "top_of_the_path": ["Al -0.54 -0.34 0.24", "O 1.31 -0.84 -0.01", "B -1.32 2.24 0.36", "O -0.05 1.53 0.33", "N -1.26 3.64 0.13", "B 1.29 -2.27 -0.29", "N 2.55 -2.93 -0.32", "B 2.50 -0.06 0.01", "N 3.74 -0.75 -0.07", "B 1.21 2.17 0.17", "N 2.43 1.38 0.08", "B -0.01 4.35 0.07", "N 1.23 3.60 0.10", "B 3.78 -2.20 -0.18", "B 3.71 2.13 0.02", "N -3.75 -0.70 0.54", "B -3.68 -2.14 0.24", "N -2.45 -2.87 -0.05", "B -2.61 0.13 0.96", "O -1.56 -0.24 1.71", "B -3.78 2.21 0.22", "N -2.54 1.54 0.49", "B 0.03 -4.38 -0.42", "B -1.16 -2.18 -0.21", "N 0.06 -2.95 -0.45"]}, "run_times": ["relaxation with r²SCAN+rVV10 in our DFT code (2 atoms): 4 s on 8 vCPUs (AMD EPYC).", "starting structures, relaxed by the learned potential PET-MAD-S 1.6 (71 atoms): 59 s on 4 vCPUs (AMD EPYC).", "r²SCAN+rVV10 relaxations in our DFT code, with searches for lower electronic states, 10 runs (71 to 72 atoms): 30 to 136 s each on 16 vCPUs (AMD EPYC, Intel Xeon).", "a search for resting places and paths, by the learned potential PET-MAD-S 1.6 (72 atoms): 988 s on 8 vCPUs (AMD EPYC).", "r²SCAN+rVV10 climbing elastic band in our DFT code, with a search for lower electronic states at its top, 2 runs (72 atoms): 1,433 to 1,463 s each on 16 vCPUs (AMD EPYC).", "single points in our DFT code, with searches for lower electronic states, by r²SCAN+rVV10, rev-vdW-DF2, RPBE, 4 runs (1 to 72 atoms): 58 to 330 s each on 16 vCPUs (AMD EPYC).", "HSE06+rVV10 single point in our DFT code, started from r²SCAN+rVV10's, with searches for lower electronic states, 4 runs (1 to 72 atoms): 20 to 39 s each on one H200.", "single points in our DFT code, with searches for lower electronic states, by r²SCAN+rVV10 (71 atoms): 57 s on 16 vCPUs (AMD EPYC).", "r²SCAN+rVV10 relaxation of the solid metal in our DFT code (1 atoms): 16 s on 8 vCPUs (AMD EPYC)."]}